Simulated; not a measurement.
{"formula": "Ni5P", "space_group": "C2/m", "property": "relaxed structure and formation energy", "method": {"name": "r²SCAN", "program": "dft", "known_error": "On magnetic metals in our tests, it missed measured formation enthalpies by 0.08 eV per atom and volumes by 2% on average. Its competing phases and elements may have used any of our builds. Put on one zero, their energies agreed within 0.13 meV per atom in nine of ten, but about one magnetic run in fifty ended in another state."}, "notes": ["A learned potential took the relaxation's first steps, and DFT finished it. No distortion of lower symmetry was looked for, except any that an order of spins or orbitals brings, so the crystal may be unstable against one.", "The hull is built from a list of measured and predicted phases of these elements, in the same method. Most of those were relaxed by a learned potential and then loosely by DFT, which in a few left the potential's cell as it was.", "In our tests the cohesive energies of 22 transition metals missed by 0.4 eV per atom on average, and a compound carries its elements' errors in proportion.", "The states at the Fermi level are averaged over about 0.1 eV.", "A label such as Ni1 counts that element's sites, in the structure's order.", "The formation energy is relative to ferromagnetic fcc Ni and black P (measured enthalpies usually start from red P or else from white P, which lies higher).", "Our list of phases has no other structure of this formula, so none was compared."], "caution": "Some of these results are doubtful; see the notes after them.", "values": {"formation_energy_eV_per_atom": -0.231, "energy_above_hull_meV_per_atom": 61, "cohesive_energy_eV_per_atom": 4.67, "band_gap_eV": 0.0, "states_at_fermi_level_per_eV_per_atom": 0.91, "unenhanced_sommerfeld_coefficient_mJ_per_K2_per_mol_of_atoms": 2.14, "density_g_per_cm3": 8.56, "volume_Å3_per_atom": 10.49, "magnetic_order": "ferromagnetic", "kind_of_order_is_decided_in_this_method": true, "net_moment_μB_per_formula_unit": 0.45, "dimensions_of_bonding": 3, "is_polar": false, "nearest_neighbours_Å": {"Ni–P": 2.19}, "neighbours": {"Ni1": "2 P at 2.20 Å (110° apart) and 9 Ni (4 at 2.51, 3 at 2.53 and 2 at 2.62 Å)", "Ni2": "1 P at 2.21 Å and 11 Ni at 2.41 to 2.56 Å", "Ni3": "1 P at 2.19 Å and 10 Ni at 2.48 to 2.56 Å [2 more P at 2.80 to 2.87 Å]", "Ni4": "2 P at 2.25 and 2.33 Å and 10 Ni at 2.42 to 2.59 Å", "P": "8 Ni at 2.19 to 2.33 Å"}, "lowest_mixture_of_other_formulas": [{"formula": "Ni3P", "space_group": "I-4", "share_of_atoms": 0.667, "formation_energy_eV_per_atom": -0.438, "structure_is_from": "the Materials Project"}, {"formula": "Ni", "share_of_atoms": 0.333}], "energy_above_that_mixture_meV_per_atom": 61}, "structure": {"cell": {"a": 4.907, "b": 6.896, "c": 7.522, "beta": 98.43}, "sites": [["Ni", "4g", 0, 0.1836, 0], ["Ni", "4i", 0.2564, 0, 0.5076], ["Ni", "4i", 0.3528, 0, 0.8512], ["Ni", "8j", 0.0349, 0.2395, 0.6738], ["P", "4i", 0.2246, 0, 0.2119]], "relaxed_in": "r²SCAN", "before_relaxation": {"source": "a calculated one, made by putting other elements into a structure from the Materials Project or the Crystallography Open Database and relaxing it with the learned potential PET-OMat", "space_group": "C2/m", "cell": {"a": 4.93, "b": 7.005, "c": 7.574, "beta": 98.66}, "sites": [["Ni", "4g", 0, 0.1825, 0], ["Ni", "4i", 0.2553, 0, 0.5078], ["Ni", "4i", 0.3546, 0, 0.8523], ["Ni", "8j", 0.0372, 0.2408, 0.6748], ["P", "4i", 0.2214, 0, 0.2137]]}}, "notes_on_the_results": {"notes": ["The relaxed crystal is itself among the listed phases, one from OQMD.", "DFT often gives a metal weak moments that the real one lacks, so this one's may not be real."]}, "run_times": {"relaxation_and_ground_state": ["The learned potential PET-OMat, first guess at the structure, which DFT may not use (12 atoms): 11 s on 4 vCPUs (AMD EPYC).", "r²SCAN single point, 10 runs (12 atoms): from 20 s to 3.8 min (both of those: 252 k-points, spin-polarised, light settings) on 4 vCPUs, summing to 12 min.", "r²SCAN single point, 4 runs (12 atoms, spin-polarised): from 15 s (252 k-points, light settings) to 34 s (720 k-points) on 16 vCPUs, summing to 85 s.", "r²SCAN relaxation, 2 runs (12 atoms, 288 k-points, spin-polarised, 6 steps): 31 to 51 s each on 16 vCPUs (AMD EPYC).", "r²SCAN single point with band energies (12 atoms, 720 k-points, bands at 240 k-points, spin-polarised): 1.9 min on 4 vCPUs (Intel Xeon 6975P-C).", "r²SCAN single point with band energies (12 atoms, 720 k-points, bands at 239 k-points, spin-polarised): 35 s on 16 vCPUs (AMD EPYC).", "Together these used 1.8 vCPU-hours."]}}